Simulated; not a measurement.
{"formula": "Ca2MgZn4Ga3", "space_group": "P-4m2", "property": "orbital make-up of the electronic states", "method": {"name": "r²SCAN, with Löwdin's projections of the states", "program": "our DFT code", "known_error": "In our tests on 61 crystals, our DFT code and VASP agreed within 0.05 eV on a centre and 1 point on a share nine times in ten, but another choice of orbitals often changes a share by 10 to 60% of itself, and typically moves a centre by 0.1 eV, or by 0.3 for an early metal's d and 0.7 for a metal's p."}, "notes": ["Our DFT code projects the states on free atoms' orbitals, made orthogonal by Löwdin's method, and our own script averages over energy, so counts and shares are approximate.", "A shell's centre is the mean energy of the middle 80% of its filled states, over all its element's atoms, and its marks are the means around their 10% and 90% points. Its count includes its share of the bonds, so a formally empty shell has one too.", "In our tests against measurement (in arXiv:1505.05245 and arXiv:2007.11150), r²SCAN put the d states of Zn and Cd 1.6 to 3.2 eV too high.", "Energies are from the Fermi level, and states are counted down to −17 eV. A shell may have gaps between its marks, so its centre is a mean and needn't be a level. Weight in a distant band can pull a mark far out, and the centre too.", "Densities of states are of both spins, and are converged to about 5%, except beside narrow peaks and in dips. Those at the Fermi level are averaged over about 0.1 eV, so beside a steep edge they take in its tail.", "The rest of the states lies in shells that aren't named, such as most elements' outer s, or in no orbital, as between the atoms. Most metals' empty p shells aren't projected on, so their neighbours' counts and shares take in part of that weight.", "The empty d shell of Ca is projected on for the shares, and not for the counts.", "The d shell of Ca is wide enough to take in part of the neighbours' states, so its weight at the Fermi level can be too high."], "structure": {"cell": {"a": 4.206, "c": 11.012}, "sites": [["Ca", "2g", 0, 0.5, 0.2618], ["Mg", "1a", 0, 0, 0], ["Zn", "1c", 0.5, 0.5, 0.5], ["Zn", "1d", 0, 0, 0.5], ["Zn", "2g", 0, 0.5, 0.8551], ["Ga", "1b", 0.5, 0.5, 0], ["Ga", "2g", 0, 0.5, 0.6319]], "relaxed_in": "r²SCAN", "starting_structure": "a calculated one from the Alexandria database"}, "values": {"filled_shells": {"Zn 3d": {"electrons_per_atom": 10.0, "centre_eV": -7.46, "lower_mark_eV": -7.8, "upper_mark_eV": -7.2}, "Ga 4s": {"electrons_per_atom": 1.6, "centre_eV": -6.34, "lower_mark_eV": -8.8, "upper_mark_eV": -2.3}, "Ga 4p": {"electrons_per_atom": 3.5, "centre_eV": -2.35, "lower_mark_eV": -6.0, "upper_mark_eV": -0.4}}, "states_at_the_fermi_level_per_eV_per_atom": 0.38, "mean_states_per_eV_per_atom_in_ranges_from_the_fermi_level": {"−1.5 to 0 eV": 0.44, "−0.3 to 0 eV": 0.42, "0 to 0.3 eV": 0.36, "0 to 1.5 eV": 0.26}, "shares_at_the_fermi_level_percent": {"Ga 4p": 49, "Ca 3d": 23, "Ga 4s": 2, "Zn 3d": 1, "the rest": 25}, "states_at_the_fermi_level_per_eV_per_atom_of_its_element": {"Ca 3d": 0.43, "Zn 3d": 0.013, "Ga 4s": 0.026, "Ga 4p": 0.62}}, "ground_state": {"method": "r²SCAN", "program": "our DFT code", "energy_above_hull_meV_per_atom": 44, "magnetic_order": "none"}, "notes_on_the_results": {"notes": ["Within 1.5 eV of the Fermi level the density of states, per eV and atom and averaged over about 0.1 eV, is highest (0.50) at −0.40 eV. It stays above half of that from −2.78 to +0.72 eV, which reaches beyond those 1.5 eV. Within 1.5 eV of the Fermi level it is lowest (0.15) at +1.35 eV."]}, "run_times": {"this_property": ["Our DFT code, r²SCAN single point with density of states, 2 runs (10 atoms, 324 k-points, 1,536-point k-mesh for the density of states): 27 to 31 s each on 16 vCPUs (AMD EPYC).", "Of these, the runs added for the analysis of the shells (methods run: r²SCAN) used 8.3 vCPU-minutes.", "Of these, the runs added for the analysis of the Fermi level (methods run: r²SCAN) used 7.2 vCPU-minutes.", "A calculation may also rest on runs that weren't added for it."]}}